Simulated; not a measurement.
{"formula": "C4H6O7Sr", "space_group": "P2_1", "property": "electric field gradients and quadrupole couplings", "method": {"name": "r²SCAN+rVV10", "program": "dft", "known_error": "In our tests on 74 crystals, 83 quadrupole couplings of various elements lay typically 10% from the measured ones, and within 25% four times in five, though small ones can be far off."}, "notes": ["The gradients are for atoms at rest. Vzz is the tensor's principal value of largest size. A coupling is the size of eQVzz/h, for the isotope's tabulated quadrupole moment Q (Stone, IAEA, INDC(NDS)-0833, 2021). A site's number counts its element's sites in the structure's order.", "Our tests had no ²H. Where water or a CH₃, NH₃ or NH₄ group turns, a measured coupling is an average, and can be far smaller.", "The remaining notes are on the crystal's structure and ground state.", "The gap in r²SCAN+rVV10 is typically 20 to 30% too narrow, by our tests."], "caution": "Some of these results are doubtful; see the notes after them.", "values": {"sites": {"Sr": {"Vzz_1e21_V_per_m2": 3.61, "asymmetry": 0.86, "isotope": "87Sr", "quadrupole_coupling_size_MHz": 26.6, "highest_NQR_line_MHz": 4.16}, "H1": {"Vzz_1e21_V_per_m2": 3.02, "asymmetry": 0.2, "isotope": "2H", "quadrupole_coupling_size_MHz": 0.209, "highest_NQR_line_MHz": 0.167}, "H2": {"Vzz_1e21_V_per_m2": 2.59, "asymmetry": 0.08, "isotope": "2H", "quadrupole_coupling_size_MHz": 0.179, "highest_NQR_line_MHz": 0.138}, "H3": {"Vzz_1e21_V_per_m2": 4.26, "asymmetry": 0.11, "isotope": "2H", "quadrupole_coupling_size_MHz": 0.294, "highest_NQR_line_MHz": 0.228}, "H4": {"Vzz_1e21_V_per_m2": 2.58, "asymmetry": 0.16, "isotope": "2H", "quadrupole_coupling_size_MHz": 0.178, "highest_NQR_line_MHz": 0.141}, "H5": {"Vzz_1e21_V_per_m2": 2.59, "asymmetry": 0.06, "isotope": "2H", "quadrupole_coupling_size_MHz": 0.179, "highest_NQR_line_MHz": 0.137}, "H6": {"Vzz_1e21_V_per_m2": 3.43, "asymmetry": 0.12, "isotope": "2H", "quadrupole_coupling_size_MHz": 0.237, "highest_NQR_line_MHz": 0.185}, "C1": {"Vzz_1e21_V_per_m2": 4.06, "asymmetry": 0.39}, "C2": {"Vzz_1e21_V_per_m2": 3.35, "asymmetry": 0.4}, "C3": {"Vzz_1e21_V_per_m2": 3.36, "asymmetry": 0.32}, "C4": {"Vzz_1e21_V_per_m2": 4.13, "asymmetry": 0.35}, "O1": {"Vzz_1e21_V_per_m2": 15.8, "asymmetry": 0.97, "isotope": "17O", "quadrupole_coupling_size_MHz": 9.76, "highest_NQR_line_MHz": 2.59}, "O2": {"Vzz_1e21_V_per_m2": -12.7, "asymmetry": 0.55, "Vzz_axis": "at 88° to its shortest bond (to C)", "isotope": "17O", "quadrupole_coupling_size_MHz": 7.85, "highest_NQR_line_MHz": 2.24}, "O3": {"Vzz_1e21_V_per_m2": -12.0, "asymmetry": 0.68, "Vzz_axis": "at 88° to its shortest bond (to C)", "isotope": "17O", "quadrupole_coupling_size_MHz": 7.41, "highest_NQR_line_MHz": 2.07}, "O4": {"Vzz_1e21_V_per_m2": -12.5, "asymmetry": 0.46, "Vzz_axis": "at 89° to its shortest bond (to C)", "isotope": "17O", "quadrupole_coupling_size_MHz": 7.76, "highest_NQR_line_MHz": 2.24}, "O5": {"Vzz_1e21_V_per_m2": 15.1, "asymmetry": 0.95, "Vzz_axis": "at 54° to the line to its nearest atom, an H", "isotope": "17O", "quadrupole_coupling_size_MHz": 9.37, "highest_NQR_line_MHz": 2.5}, "O6": {"Vzz_1e21_V_per_m2": -14.5, "asymmetry": 0.85, "Vzz_axis": "at 88° to the line to its nearest atom, an H", "isotope": "17O", "quadrupole_coupling_size_MHz": 8.98, "highest_NQR_line_MHz": 2.43}, "O7": {"Vzz_1e21_V_per_m2": -11.5, "asymmetry": 0.81, "Vzz_axis": "at 89° to its shortest bond (to C)", "isotope": "17O", "quadrupole_coupling_size_MHz": 7.09, "highest_NQR_line_MHz": 1.94}}}, "structure": {"cell": {"a": 6.537, "b": 7.041, "c": 7.748, "beta": 98.17}, "sites": [["Sr", "2a", 0.1062, -0.0011, 0.105], ["H", "2a", 0.0925, 0.1452, 0.4608], ["H", "2a", 0.2144, 0.7451, 0.5362], ["H", "2a", 0.3578, 0.1602, 0.8221], ["H", "2a", 0.3786, 0.2106, 0.4096], ["H", "2a", 0.438, 0.5292, 0.4045], ["H", "2a", 0.5049, 0.0348, 0.9515], ["C", "2a", 0.1465, 0.4929, 0.2514], ["C", "2a", 0.2066, 0.5937, 0.5674], ["C", "2a", 0.2865, 0.4753, 0.4263], ["C", "2a", 0.3512, 0.5556, 0.7373], ["O", "2a", 0.0011, 0.5399, 0.5819], ["O", "2a", 0.0781, 0.344, 0.1744], ["O", "2a", 0.1106, 0.6571, 0.1895], ["O", "2a", 0.2788, 0.4987, 0.8693], ["O", "2a", 0.3043, 0.2867, 0.49], ["O", "2a", 0.3698, 0.0371, 0.8778], ["O", "2a", 0.4583, 0.0803, 0.2676]], "relaxed_in": "r²SCAN+rVV10", "starting_structure": "a measured one from the Crystallography Open Database"}, "ground_state": {"method": "r²SCAN+rVV10", "program": "dft", "energy_above_hull_meV_per_atom": 120, "magnetic_order": "none"}, "notes_on_the_results": {"notes": ["By Löwdin's projections, O1's p orbital along the axis of Vzz holds 1.33 electrons, and the two across it 1.78 each on average; O5's p orbital along the axis of Vzz holds 1.34 electrons, and the two across it 1.78 each on average; O6's p orbital along the axis of Vzz holds 1.93 electrons, and the two across it 1.56 each on average. These counts move charge from anions to cations, so they compare only between sites with like neighbours, and to about 0.03 electron. In our tests such counts followed large changes of a gradient, but not always those of about 10%.", "Where the asymmetry is near 1, Vzz's sign and axis say little.", "The remaining notes are on the crystal's structure and ground state.", "Learned potentials relaxed some other structures of this formula and put them higher, and DFT didn't calculate them, so one may still be lower."]}, "run_times": {"this_property": ["r²SCAN+rVV10 single point with electric field gradients (36 atoms, 120 k-points): 17 s on 16 vCPUs (AMD EPYC).", "r²SCAN+rVV10 single point (36 atoms, 120 k-points): 22 s on 16 vCPUs (AMD EPYC).", "Together these used 10 vCPU-minutes."]}}